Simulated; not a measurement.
{"property": "core-level binding energies and their shifts (XPS)", "molecule": "EtI", "molecule_name": "iodoethane", "structure_from": "One conformer of a single free molecule, which r²SCAN+rVV10 in our DFT code relaxed from the learned potential OrbMol's. Some such vapours are largely dimers, and some of these compounds may never have been made.", "series": ["Core levels of ethyl compounds, EtX, as free molecules, changing the head group X"], "definition": "A binding energy is the energy that takes one electron out of that atom's core shell, with the other electrons relaxed and the nuclei held, as in the main line of an X-ray photoelectron spectrum (XPS). It counts from the vacuum level. A shift is this line less the other, so that a positive one is a higher binding energy. Its initial-state part is the change in the depth of the shell's Kohn–Sham level without a hole, and its final-state part is the rest, which is negative where the hole is better screened. Satellites, multiplets and vibrations are left out.", "method": "Plane-wave PAW DFT in VASP 6.6.1, in r²SCAN, HSE06, RPBE and PBEsol, all on that one structure, with a cutoff of 450 eV, real-space projectors, Gaussian smearing of 0.05 eV and a cube 15 Å wide, with the Coulomb kernel cut off. The PAW files are C, I and H. Each energy is the difference of two self-consistent total energies, with and without the hole (ΔSCF). The hole is spherical and has no spin, and the rest of the core is frozen. The runs have no spin. The electron leaves the molecule. With a hole the bands' fillings are held, with few or no empty bands, so VASP's warnings of too few bands and of their order are expected. The energy is minimised until a step gains under 3 meV, or for at most 40 steps (twice, if those still gain over 30), in PBEsol from the ground state's orbitals, and then in each other functional from the last one's. That aims at the state which grows out of the ground state, though where the hole pulls an empty level down, electrons can drift into it. Charges are Bader's, from critic2, and count the hole's own. They're only a rough guide to a shift, since a hole makes its atom's basin swell, and the border between two atoms of one element moves easily.", "scale": "The calculation gives only differences, so each functional is made to match one measured line of each element, which no shift depends on: C 1s at 290.84 eV in CH4 gas (as given by Wang and Chong, 2025); I 3d5/2 at 627.56 eV in HI gas (as given by Beach, 1985).", "known_errors": "Our lab check was on free molecules. r²SCAN missed 90 measured shifts between two gases or two atoms of one by 0.14 eV on average, or 7% of their mean size (HSE06 by 0.16 eV, RPBE by 0.21 eV and PBEsol by 0.17 eV), and by 0.8 at most, and had the right sign in 86 of the 86 of 0.2 eV or more. That met our own marks. On the molecules by which we chose the PAW files, r²SCAN's shifts differed on average from those of all-electron PySCF, whose whole core relaxes, by 0.05 eV for C (1%; 10 molecules; 0.03 eV in the final-state part alone) and 0.05 eV for I (1%; 3 molecules; 0.32 eV in the final-state part alone). A line also depends on its structure: bonds 0.02 Å shorter moved one molecule's Hf 4f by 0.22 eV.", "second_code": "PySCF repeated the shifts on the same structures, also with a spherical hole that has no spin, but always in the line's own shell, and with the whole core relaxed. Its r²SCAN has all electrons, scalar relativity (X2C), and Dyall's triple-zeta basis, with its core functions on the hole's atom. That missed 84 of our check's measured shifts by 0.14 eV on average, or 7%, where VASP's r²SCAN missed them by 0.13.", "lines": [{"line": "C 1s", "atom": "C1", "which_is": "C bonded to 3 H and C", "atoms_like_it_with_itself": 1, "bond_lengths_ang": {"H": [1.09, 1.09, 1.09], "C": [1.51]}, "binding_energy_eV": {"r²SCAN": 291.1, "HSE06": 291.1, "RPBE": 291.03, "PBEsol": 291.1}, "shifts": [{"from": "free CH4's C bonded to 4 H", "eV": {"r²SCAN": 0.26, "HSE06": 0.26, "RPBE": 0.19, "PBEsol": 0.26}, "initial-state_part_in_r²SCAN_eV": 0.86, "final-state_part_in_r²SCAN_eV": -0.6}], "that_shift_in_PySCF": {"eV": {"r²SCAN": 0.27}}, "in_r²SCAN": {"bader_charge_without_and_with_the_hole_e": [0.01, -1.1]}}, {"line": "C 1s", "atom": "C2", "which_is": "C bonded to 2 H, C and I", "atoms_like_it_with_itself": 1, "bond_lengths_ang": {"H": [1.09, 1.09], "C": [1.51], "I": [2.17]}, "binding_energy_eV": {"r²SCAN": 291.64, "HSE06": 291.66, "RPBE": 291.51, "PBEsol": 291.66}, "shifts": [{"from": "free CH4's C bonded to 4 H", "eV": {"r²SCAN": 0.79, "HSE06": 0.82, "RPBE": 0.67, "PBEsol": 0.82}, "initial-state_part_in_r²SCAN_eV": 2.06, "final-state_part_in_r²SCAN_eV": -1.27}], "that_shift_in_PySCF": {"eV": {"r²SCAN": 0.79}}, "in_r²SCAN": {"bader_charge_without_and_with_the_hole_e": [-0.12, -1.08]}}, {"line": "I 3d5/2", "atom": "I3", "which_is": "I bonded to C", "atoms_like_it_with_itself": 1, "bond_lengths_ang": {"C": [2.17]}, "binding_energy_eV": {"r²SCAN": 626.33, "HSE06": 626.35, "RPBE": 626.35, "PBEsol": 626.39}, "shifts": [{"from": "free HI's I bonded to H", "eV": {"r²SCAN": -1.23, "HSE06": -1.21, "RPBE": -1.21, "PBEsol": -1.17}, "initial-state_part_in_r²SCAN_eV": -0.63, "final-state_part_in_r²SCAN_eV": -0.6}], "that_shift_in_PySCF": {"eV": {"r²SCAN": -1.19}}, "in_r²SCAN": {"bader_charge_without_and_with_the_hole_e": [-0.05, 0.51]}}], "agreement_of_the_functionals": {"shifts_whose_sign_they_agree_on": 3, "shifts_whose_sign_they_disagree_on": 0, "their_mean_span": "0.10 eV, or 13% of the shifts' mean size"}, "structure": {"about": "In Å. The atoms with lines are numbered.", "atoms": ["C1 0.00 0.00 0.00", "C2 1.46 -0.39 -0.02", "I3 2.18 -0.95 1.94", "H -0.31 0.28 -1.01", "H -0.18 0.85 0.66", "H -0.63 -0.83 0.34", "H 2.11 0.43 -0.32", "H 1.66 -1.25 -0.65"]}, "run_times": ["a molecule's ground state and core hole in PySCF, in r²SCAN, 3 runs (8 atoms): 55 to 67 s each on 16 vCPUs (AMD EPYC, Intel Xeon)."]}